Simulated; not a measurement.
{"formula": "La2NiCoO6", "space_group": "P2_1/c", "property": "relaxed structure and formation energy", "method": {"name": "r²SCAN+U (U = 2.4 eV on Ni and 2.3 eV on Co)", "program": "dft", "known_error": "On oxides and halides with a U in our tests, it missed measured formation enthalpies by 0.03 eV per atom and volumes by 1% on average. Its competing phases and elements may have used one too. Put on one zero, their energies agreed within 0.13 meV per atom in nine of ten, but about one magnetic run in fifty ended in another state."}, "notes": ["A learned potential took the relaxation's first steps, and DFT finished it. No distortion of lower symmetry was looked for, except any that an order of spins or orbitals brings, so the crystal may be unstable against one.", "The hull is built from a list of measured and predicted phases of these elements, in the same method. Most of those were relaxed by a learned potential and then loosely by DFT, which in a few left the potential's cell as it was.", "The energies of the metals with a U, and of O₂, F₂ and Cl₂, each have a shift that is fitted to measured formation enthalpies.", "A label such as O1 counts that element's sites, in the structure's order.", "The formation energy is relative to double hcp La, Ni's fitted energy, Co's fitted energy and O₂'s fitted energy.", "In our tests on oxides, the gap in r²SCAN with a U missed measured ones by 0.5 eV on average, and was about as often too wide as too narrow.", "r²SCAN+U can choose the wrong magnetic order, or give one to a crystal that really has none."], "caution": "Some of these results are doubtful; see the notes after them.", "structure": {"cell": {"a": 5.493, "b": 5.43, "c": 9.44, "beta": 125.4}, "sites": [["La", "4e", 0.254, 0.0171, 0.7501], ["Ni", "2a", 0, 0, 0], ["Co", "2d", 0.5, 0, 0.5], ["O", "4e", 0.1931, 0.0059, 0.2571], ["O", "4e", 0.2731, 0.7242, 0.0348], ["O", "4e", 0.3124, 0.235, 0.0339]], "relaxed_in": "r²SCAN+U (U = 2.4 eV on Ni and 2.3 eV on Co)", "before_relaxation": {"source": "a calculated one from the Alexandria database", "space_group": "P2_1/c", "cell": {"a": 5.514, "b": 5.485, "c": 9.51, "beta": 125.25}, "sites": [["La", "4e", 0.2557, 0.0291, 0.75], ["Ni", "2a", 0, 0, 0], ["Co", "2d", 0.5, 0, 0.5], ["O", "4e", 0.1893, 0.011, 0.2589], ["O", "4e", 0.2681, 0.7131, 0.0381], ["O", "4e", 0.3268, 0.2264, 0.037]]}}, "values": {"formation_energy_eV_per_atom": -2.527, "energy_above_hull_meV_per_atom": 0, "band_gap_eV": 0.51, "gap_is_direct": false, "least_direct_gap_eV": 1.1, "density_g_per_cm3": 7.11, "volume_Å3_per_atom": 11.48, "magnetic_order": "ferromagnetic", "kind_of_order_is_decided_in_this_method": true, "net_moment_μB_per_formula_unit": 3.0, "dimensions_of_bonding": 3, "is_polar": false, "nearest_neighbours_Å": {"Co–O": 1.9, "Ni–O": 2.01, "La–O": 2.42}, "neighbours": {"La": "12 O at 2.42 to 3.09 Å [distorted LaO₁₂ cuboctahedron]", "Ni": "6 O at 2.01 Å [NiO₆ octahedron]", "Co": "6 O at 1.90 Å [CoO₆ octahedron]", "O1": "1 Co at 1.90 Å, 1 Ni at 2.01 Å (Co–O–Ni 159°) and 3 La (1 at 2.42, 1 at 2.62 and 1 at 2.86 Å)", "O2": "1 Co at 1.90 Å, 1 Ni at 2.01 Å (Co–O–Ni 162°) and 4 La at 2.47 to 3.07 Å", "O3": "1 Co at 1.90 Å, 1 Ni at 2.01 Å (Co–O–Ni 162°) and 3 La (1 at 2.47, 1 at 2.62 and 1 at 2.77 Å)"}, "shortest_distances_of_other_pairs_Å": {"La–Co": 3.25, "La–Ni": 3.25, "La–La": 3.83, "Ni–Co": 3.85}, "lowest_mixture_of_other_formulas": [{"formula": "La4NiCo3O12", "space_group": "P-1", "share_of_atoms": 0.667, "formation_energy_eV_per_atom": -2.533, "structure_is_by_analogy": true}, {"formula": "LaNiO3", "space_group": "R-3c", "share_of_atoms": 0.333, "formation_energy_eV_per_atom": -2.478, "structure_is_from": "the Materials Project"}], "energy_above_that_mixture_meV_per_atom": -12}, "notes_on_the_results": {"notes": ["Through its 12 O, La shares faces with 6 La, 4 Ni and 4 Co, and corners with 12 La. Through its 6 O, Ni shares faces with 8 La, and corners with 6 Co. Through its 6 O, Co shares faces with 8 La, and corners with 6 Ni.", "Another structure of this formula, one from the Materials Project in space group R-3, is level with the crystal, and has nearly the same volume.", "The relaxed crystal is itself among the listed phases, one built by analogy with a form of Nd₂NiCoO₆.", "Occupations of the d shells' natural orbitals, out of 1 for each spin, with U = 2.3 eV on Co and 2.4 eV on Ni: Ni, majority 1.00 × 3, 0.95 × 2 and minority 0.99 × 3, 0.18 × 2; Co, majority 1.00 × 3, 0.66, 0.65 and minority 0.99 × 2, 0.31 × 2, 0.16.", "The electrons with a U may settle in several states, and this is the lowest that a search found in this cell.", "The band gap is indirect, from the zone-boundary point k = (0.5, 0, 0) to Γ. Both edges of the gap belong to the majority spin. The least direct gap within one spin lies at the zone-boundary point k = (0.5, 0, 0). Here k is in the reciprocal axes of the conventional cell."]}, "run_times": {"relaxation_and_ground_state": ["The learned potential PET-OMat, first guess at the structure, which DFT may not use (20 atoms): 7 s on 4 vCPUs (Intel Xeon).", "r²SCAN+U single point, 13 runs (20 atoms): from 16 s (90 k-points, light settings) to 62 s (36 k-points, spin-polarised) on 4 vCPUs (AMD EPYC), summing to 7.6 min.", "r²SCAN+U single point, 34 runs (spin-polarised): from 14 s (20 atoms, 96 k-points, light settings) to 2.4 min (40 atoms, 90 k-points) on 16 vCPUs (AMD EPYC), summing to 23 min.", "r²SCAN+U search for the lowest filling of the orbitals, 3 runs (20 atoms, 12 k-points, spin-polarised, light settings): 27 s to 5.8 min each on 4 vCPUs (AMD EPYC), summing to 9.8 min.", "r²SCAN+U relaxation, 7 runs: from 21 s (20 atoms, 36 k-points, spin-polarised, 6 steps) to 1.9 min (40 atoms, 48 k-points, spin-polarised, 6 steps) on 16 vCPUs (AMD EPYC), summing to 6.3 min.", "r²SCAN+U single point (20 atoms, 36 k-points, spin-polarised): 64 s on 4 vCPUs (AMD EPYC).", "r²SCAN+U single point (20 atoms, 96 k-points, spin-polarised, light settings): 22 s on 16 vCPUs (AMD EPYC).", "r²SCAN+U relaxation (20 atoms, 150 k-points, spin-polarised, 18 steps): 18 min on 16 vCPUs (AMD EPYC).", "r²SCAN+U single point with band energies, 2 runs (20 atoms, 200 k-points, spin-polarised): 40 s (bands at 94 k-points) and 53 s (bands at 182 k-points) on 16 vCPUs (AMD EPYC).", "Together these used 14 vCPU-hours."]}}